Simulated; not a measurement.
{"formula": "MgCoO3", "space_group": "P-1", "property": "magnetocrystalline anisotropy and orbital moments", "method": {"name": "r²SCAN with spin–orbit coupling, by second variation with a local stand-in for r²SCAN's exchange–correlation kernel in the spins' response", "program": "dft", "known_error": "Our tests hardly cover such a crystal, and so don't give its error."}, "notes": ["Orbital moments are means over a site's atoms, within atomic spheres, in second variation, and positive where parallel to the atom's spin.", "The finest k-mesh has 1,440 points, with 63 empty bands and a smearing of 0.05 eV.", "An element's sites are numbered as they come in the structure.", "The remaining notes are on the crystal's structure and ground state.", "In our tests on oxides, the gap in r²SCAN with a U missed measured ones by 0.5 eV on average, and was about as often too wide as too narrow.", "r²SCAN+U can choose the wrong magnetic order, or give one to a crystal that really has none.", "With a U, an order of the d orbitals can distort a crystal far more than it really does."], "caution": "Some of these results are doubtful; see the notes after them.", "values": {"anisotropy_constant_MJ_per_m3": 0.71, "anisotropy_energy_meV_per_magnetic_atom": 0.21, "easy_axis": "[0.86 1 0.48]", "hard_axis": "[−0.16 −0.05 1]", "direction_is_clear_of_the_known_error": null, "orbital_moments_μB": {"spins along [0.86 1 0.48]": {"Co": -0.006, "O1": 0.004, "O2": 0.004}, "spins along [1 −0.99 −0.27]": {"Co": 0.043, "O1": 0.002, "O2": 0.0}}}, "structure": {"cell": {"a": 4.863, "b": 4.878, "c": 5.303, "alpha": 116.74, "beta": 90.5, "gamma": 119.2}, "sites": [["Mg", "2i", 0.1429, 0.2796, 0.4202], ["Co", "2i", 0.3346, 0.6831, 0.0197], ["O", "2i", 0.0643, 0.7782, 0.2311], ["O", "2i", 0.2821, 0.824, 0.7667], ["O", "2i", 0.4546, 0.513, 0.2303]], "relaxed_in": "r²SCAN+U (U = 2.3 eV on Co)", "starting_structure": "a calculated one from the Materials Project"}, "ground_state": {"method": "r²SCAN+U", "program": "dft", "energy_above_hull_meV_per_atom": 97, "magnetic_order": "antiferromagnetic"}, "notes_on_the_results": {"notes": ["In the calculated order, spins are opposed in all of the Co–Co pairs at 2.79 Å and in all at 2.82 Å. The real crystal's pattern can be another.", "These values may be far off, even in sign, since it is an insulator whose Co has 3 of one spin's d orbitals, and 2 of the other's, over 80% full.", "Spin–orbit coupling is added to the collinear state by second variation. In r²SCAN the spin moments within atomic spheres are Co ±0.78, O1 ±0.12, O2 ±0.09 μB. This calculation leaves out the U, so its moments and gap differ from the ground state's. Without spin–orbit coupling, and on a rough k-mesh, the gap is about 0.6 eV.", "The easiest direction comes out as [0.86 1 0.48]. Spins along [1 −0.99 −0.27] cost 0.207 meV per magnetic atom more, and along [−0.16 −0.05 1], the hardest, 0.317. The barrier between the first two is K = 0.71 MJ/m³, to within about 0.01 from the k-points and their smearing. In our tests on insulators semilocal functionals have missed by as much as this K, so which direction is easiest is in some doubt.", "In meV per magnetic atom, the energy along [1 −0.99 −0.27] less that along [0.86 1 0.48] is made of +0.214 from spin–orbit coupling in second variation and −0.007 from the dipolar fields of every atom's moment, an anion's too (without a sample's shape). Half the change in each element's spin–orbit energy is Mg +0.000, Co +0.193, O +0.004. That splits what two elements cause together equally between them, and would add up to the first part if second order were exact.", "The DFT code's own check of how the spins respond is poor here, so second variation may be far off a self-consistent result.", "The anisotropy is for 0 K, and includes the dipolar energy. We haven't tested the orbital moments against measurements. The anisotropy belongs to the distorted crystal, and can be quite different in space group R-3, with which the relaxation began.", "The remaining notes are on the crystal's structure and ground state.", "The crystal's relaxation began in space group R-3 with 10 atoms in the primitive cell, and didn't keep that symmetry.", "Learned potentials relaxed some other structures of this formula and put them higher, and DFT didn't calculate them, so one may still be lower."]}, "run_times": {"this_property": ["r²SCAN single point with force-theorem magnetic anisotropy, 3 runs (10 atoms, spin-polarised): from 44 s (5×5×5 k-mesh) to 3.0 min (180 k-points, 1,440-point k-mesh for the non-self-consistent bands) on 16 vCPUs (AMD EPYC), summing to 4.8 min.", "pymatgen, Ewald sums of magnetic dipoles: 1 s on 4 vCPUs (Intel Xeon).", "Together these used 76 vCPU-minutes."]}}